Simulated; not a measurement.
{"formula": "ZnS", "space_group": "R3m", "property": "electric field gradients and quadrupole couplings", "method": {"name": "r²SCAN", "program": "dft", "known_error": "In our tests on 74 crystals, 83 quadrupole couplings of various elements lay typically 10% from the measured ones, and within 25% four times in five, though small ones can be far off."}, "notes": ["The gradients are for atoms at rest. Vzz is the tensor's principal value of largest size. A coupling is the size of eQVzz/h, for the isotope's tabulated quadrupole moment Q (Stone, IAEA, INDC(NDS)-0833, 2021). A site's number counts its element's sites in the structure's order.", "The remaining notes are on the crystal's structure and ground state.", "The gap in r²SCAN is typically 20 to 30% too narrow, by our tests."], "values": {"sites": {"Zn1": {"Vzz_1e21_V_per_m2": -0.022, "asymmetry": 0.0, "Vzz_axis": "along c (towards a neighbouring S)", "isotope": "67Zn", "quadrupole_coupling_size_MHz": 0.063, "highest_NQR_line_MHz": 0.019}, "Zn2": {"Vzz_1e21_V_per_m2": 0.007, "asymmetry": 0.0, "Vzz_axis": "along c (towards a neighbouring S)", "isotope": "67Zn", "quadrupole_coupling_size_MHz": 0.022, "highest_NQR_line_MHz": 0.007}, "Zn3": {"Vzz_1e21_V_per_m2": 0.093, "asymmetry": 0.0, "Vzz_axis": "along c (towards a neighbouring S)", "isotope": "67Zn", "quadrupole_coupling_size_MHz": 0.274, "highest_NQR_line_MHz": 0.082}, "Zn4": {"Vzz_1e21_V_per_m2": 0.0}, "Zn5": {"Vzz_1e21_V_per_m2": 0.0}, "S1": {"Vzz_1e21_V_per_m2": 0.3, "asymmetry": 0.0, "isotope": "33S", "quadrupole_coupling_size_MHz": 0.497, "highest_NQR_line_MHz": 0.248}, "S2": {"Vzz_1e21_V_per_m2": 0.3, "asymmetry": 0.0, "isotope": "33S", "quadrupole_coupling_size_MHz": 0.504, "highest_NQR_line_MHz": 0.252}, "S3": {"Vzz_1e21_V_per_m2": 0.109, "asymmetry": 0.0, "isotope": "33S", "quadrupole_coupling_size_MHz": 0.183, "highest_NQR_line_MHz": 0.091}, "S4": {"Vzz_1e21_V_per_m2": 0.3, "asymmetry": 0.0, "isotope": "33S", "quadrupole_coupling_size_MHz": 0.503, "highest_NQR_line_MHz": 0.251}, "S5": {"Vzz_1e21_V_per_m2": 0.23, "asymmetry": 0.0, "isotope": "33S", "quadrupole_coupling_size_MHz": 0.393, "highest_NQR_line_MHz": 0.196}}}, "structure": {"cell": {"a": 3.807, "c": 46.802}, "sites": [["Zn", "3a", 0, 0, 0], ["Zn", "3a", 0, 0, 0.1334], ["Zn", "3a", 0, 0, 0.2667], ["Zn", "3a", 0, 0, 0.4001], ["Zn", "3a", 0, 0, 0.5335], ["S", "3a", 0, 0, 0.0499], ["S", "3a", 0, 0, 0.1833], ["S", "3a", 0, 0, 0.3166], ["S", "3a", 0, 0, 0.45], ["S", "3a", 0, 0, 0.5834]], "relaxed_in": "r²SCAN", "starting_structure": "a measured one from the Crystallography Open Database"}, "ground_state": {"method": "r²SCAN", "program": "dft", "energy_above_hull_meV_per_atom": 0, "magnetic_order": "none"}, "notes_on_the_results": {"notes": ["At Zn4 and Zn5, Vzz is under 0.005 in size, and is counted as zero."]}, "run_times": {"this_property": ["r²SCAN single point with electric field gradients (10 atoms, 200 k-points): 9 s on 4 vCPUs (AMD EPYC)."]}}